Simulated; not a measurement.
{"formula": "Li2SO4·H2O", "space_group": "P2_1", "property": "the electronic and static permittivities, Born charges and optical vibrations at Γ", "method": {"name": "the dielectric response, starting from the crystal as relaxed in B3LYP", "program": "our DFT code", "run_in": "B3LYP", "as_run": ["Our DFT code calculated the response to a field and the vibrations at Γ by perturbation theory in B3LYP, for the relaxed crystal. The force constants come from a coarser k-mesh than usual, and are corrected by the change that r²SCAN shows between the two."], "by_quantity": ["birefringence: B3LYP, of the electrons alone, at long wavelengths; in size", "refractive index: B3LYP, of the electrons alone, at long wavelengths"], "in_general": "Perturbation theory gives the electronic permittivity and, except in most magnets, the Born charges. Where it can't take the ground state's functional, another stands in. Harmonic vibrations give the ions' part. Against measurements, r²SCAN's electronic permittivity was typically 5% off (HSE06's 2%), at worst 31% high or 66% low, and the top frequency 3%. Across 120 crystals, r²SCAN's static permittivity was typically 4% off below 20, and 21% above. Our DFT code gives the electrons' response and force constants. A repeat uses VASP. Our own scripts take slopes where runs give only forces or Berry phases, impose symmetry and sum rules, find the modes, and apply Gonze and Lee's formulas."}, "notes": ["Our DFT code calculated the response to a field and the vibrations at Γ by perturbation theory in B3LYP, for the relaxed crystal. The force constants come from a coarser k-mesh than usual, and are corrected by the change that r²SCAN shows between the two."], "structure": {"cell": {"a": 5.518, "b": 4.904, "c": 8.241, "beta": 107.59}, "sites": [["Li", "2a", 0.0584, 0, 0.3967], ["Li", "2a", 0.1923, 0.5155, 0.004], ["H", "2a", 0.4602, 0.8679, 0.3152], ["H", "2a", 0.4926, 0.6086, 0.5516], ["S", "2a", 0.2052, 0.0184, 0.792], ["O", "2a", 0.0723, 0.1312, 0.6209], ["O", "2a", 0.097, 0.145, 0.9185], ["O", "2a", 0.1618, 0.7197, 0.7895], ["O", "2a", 0.4083, 0.9454, 0.4079], ["O", "2a", 0.478, 0.0815, 0.8346]], "relaxed_in": "B3LYP", "starting_structure": "a measured one from the Crystallography Open Database"}, "values": {"electronic_permittivity": 2.12, "static_permittivity": 4.9, "refractive_index": 1.455, "birefringence": 0.026, "lowest_optical_vibration_at_Γ_in_cm⁻¹": 86, "highest_vibration_at_Γ_without_the_longitudinal_shift_in_cm⁻¹": 3679, "highest_vibration_at_Γ_with_the_longitudinal_shift_in_cm⁻¹": 3688}, "notes_on_the_results": {"notes": ["Electronic permittivity ε∞, with the ions held: 2.15 along b, and from 2.08 to 2.12 in the plane of a and c, with a mean of 2.12. Well below the gap and above the vibrations, the mean gives a refractive index of 1.455, and the birefringence is 0.026.", "Born charges in e, as means over directions, with their range over an element's sites: Li +1.05 to +1.10, H +0.49 to +0.52, S +3.41, O −1.41 to −0.96.", "Static permittivity, with the ions free and the cell held: 5.85 along b, and from 4.15 to 4.64 in the plane of a and c, with a mean of 4.88. Of the 2.76 that the ions add to the mean, 0.35 comes from the vibration at 349 cm⁻¹ (kinetic energy 80% Li and 19% O). The lowest vibration that adds 0.1 or more is at 86 cm⁻¹ (85% O), and adds 0.15. The polar vibrations' mean frequency, weighted by what each adds and taken over inverse squares, is 216 cm⁻¹.", "Optical vibrations at Γ, without the longitudinal shift, run from 86 to 3679 cm⁻¹, and number 57. The lowest one's kinetic energy is 85% O, and the highest one's 93% H. With the field that a long polar wave brings, the highest frequency in any direction is 3688 cm⁻¹."]}, "run_times": {"this_calculation": ["Our DFT code, B3LYP DFPT Γ-point phonons with their ground state (20 atoms, 18 k-points): 28 min on 16 vCPUs (Intel Xeon).", "Our DFT code, r²SCAN DFPT Γ-point phonons with their ground state, 2 runs (20 atoms): 2.1 min (18 k-points) and 3.2 min (48 k-points) on 16 vCPUs (AMD EPYC).", "Our DFT code, B3LYP single point (20 atoms, 12 k-points): 16 s on 16 vCPUs (AMD EPYC).", "Our DFT code, B3LYP DFPT permittivity and Born charges with their ground state (20 atoms, 12 k-points): 74 s on 16 vCPUs (AMD EPYC).", "Together these used 9.4 vCPU-hours."]}}